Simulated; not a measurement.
{"formula": "Nb2Ir2GaSb", "space_group": "I-42d", "property": "Mössbauer parameters", "of": {"nucleus": "121Sb"}, "method": {"name": "r²SCAN", "program": "dft", "known_error": "In our tests its isomer shifts missed 16 measured ones by 0.5 mm/s on average, and its quadrupole couplings missed 83 measured ones of various elements, three of them Sb's, by 10% in the median."}, "notes": ["The parameters are for atoms at rest. Velocities are for the γ ray of 37.13 keV. The coupling is eQVzz, for the ground level's tabulated quadrupole moment Q of −543 mb (Stone, IAEA, INDC(NDS)-0833, 2021).", "The isomer shift is against InSb, from the density at the nucleus by a straight line that is fitted to the measured shifts of 16 sites. In our tests that line put InSb itself at +0.47 mm/s, and not at zero. How well it ranks similar crystals hasn't been tested.", "Spin–orbit coupling is left out, which can move the gradients at and beside Ir and Sb. In our tests it moved some heavy elements' by next to nothing, and Bi's in Bi₂Se₃ by over half.", "The remaining notes are on the crystal's structure and ground state.", "In an intermetallic compound, boride, carbide or silicide of a transition metal, the gap in r²SCAN can be too wide as well as too narrow."], "structure": {"cell": {"a": 6.107, "c": 12.198}, "sites": [["Nb", "8c", 0, 0, 0.2445], ["Ir", "8d", 0.2458, 0.25, 0.125], ["Ga", "4a", 0, 0, 0], ["Sb", "4b", 0, 0, 0.5]], "relaxed_in": "r²SCAN", "starting_structure": "a calculated one from the Open Quantum Materials Database"}, "values": {"sites": {"Sb": {"isomer_shift_mm_per_s": 2.94, "quadrupole_coupling_mm_per_s": -0.57, "Vzz_1e21_V_per_m2": 1.3, "asymmetry": 0, "Vzz_axis": "along c"}}}, "ground_state": {"method": "r²SCAN", "program": "dft", "energy_above_hull_meV_per_atom": 0, "magnetic_order": "none"}, "notes_on_the_results": {"notes": ["By Löwdin's projections, Sb's valence shell holds 1.48 s and 3.53 p electrons, of which the p orbital along the axis of Vzz holds 1.18 electrons, and the two across it 1.17 each on average. These counts move charge from anions to cations, so they compare only between sites with like neighbours, and to about 0.03 electron. In our tests an imbalance of under 0.2 electron followed the gradient poorly. In a few test crystals an s electron was worth about −19 mm/s of shift, and a p electron +1."]}, "run_times": {"this_property": ["r²SCAN single point with electric field gradients (12 atoms, 200 k-points): 20 s on 4 vCPUs (AMD EPYC).", "r²SCAN single point (12 atoms, 200 k-points): 24 s on 4 vCPUs (AMD EPYC).", "Together these used 2.9 vCPU-minutes."]}}